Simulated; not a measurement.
{"formula": "Hf3ZrAl8", "space_group": "P3m1", "property": "optical response and colour of a metal", "method": {"name": "r²SCAN", "program": "our DFT code", "known_error": "In our tests on 21 metals, its reflectance near 633 nm missed the measured one by 4 percentage points in the median, but by 19 to 28 in copper, TiN and AuAl₂, and in an earlier test by 38 in VN."}, "notes": ["The spectrum is that of independent particles, without local fields or spin–orbit coupling. The free electrons' damping isn't calculated, but taken as 0.1 eV. The transitions between bands are smeared by 0.1 eV, and their lifetimes, which would smooth peaks and dips, are left out.", "A reflectance is a flat surface's at normal incidence, and the colour is that of its mirror reflection in daylight. They and ε are means over polarisations. The film is free-standing and has that mean ε, and the sunlight is AM1.5G. The sphere is far smaller than the wavelength, and a value for a range is a mean over photon energy.", "The lowest plasmon is taken as the first energy at which ε₁ rises through zero with an ε₂ under 2, or under 5 if that zero is sharp. The strongest peak of energy loss can lie far higher. Over 8 eV ε₁ often grazes zero, so the plasmon can be many eV wide, and another zero could have counted. Its energy hasn't been tested against measurement."], "structure": {"cell": {"a": 5.245, "c": 8.668}, "sites": [["Hf", "1a", 0, 0, 0], ["Hf", "1a", 0, 0, 0.3707], ["Hf", "1b", "1/3", "2/3", 0.4982], ["Zr", "1b", "1/3", "2/3", 0.8709], ["Al", "1c", "2/3", "1/3", 0.4348], ["Al", "1c", "2/3", "1/3", 0.9354], ["Al", "3d", 0.4958, 0.5042, 0.1856], ["Al", "3d", 0.8375, 0.1625, 0.6842]], "relaxed_in": "r²SCAN", "starting_structure": "a calculated one from the Alexandria database"}, "values": {"unscreened_plasma_energy_of_free_electrons_eV": 2.23, "least_unscreened_plasma_energy_over_polarisations_eV": 2.13, "polarisation_of_plasmon_and_onset": "along c", "lowest_plasmon_eV": 17.04, "interband_onset_eV": null, "reflectance_percent": {"450 nm": 55, "550 nm": 55, "633 nm": 55, "650 nm": 55}, "permittivity_at_633_nm": {"ε1": 5.0, "ε2": 26}, "interband_ε2": {"0.5 eV": 62, "0.75 eV": 43, "1 eV": 41, "1.25 eV": 43, "1.5 eV": 30, "2 eV": 25, "3 eV": 21, "5 eV": 10}, "colour_CIELAB": {"L*": 79, "a*": -1, "b*": 0, "C*": 1}, "sunlight_absorbed_by_an_opaque_piece_percent": 42, "daylight_through_a_10_nm_film_percent": 17, "width_of_hyperbolic_range_eV": 0.0, "absorption_of_a_small_sphere_in_water_um2_per_um3": {"400 to 700 nm": 11, "700 to 1350 nm": 3.9}, "mean_interband_ε2_from_800_to_2500_nm": 42}, "ground_state": {"method": "r²SCAN", "program": "our DFT code", "energy_above_hull_meV_per_atom": 1, "magnetic_order": "none"}, "repeats": [{"of": "a metal's optical spectrum", "report": ["Where the record gives no value, any figure that this repeat has for it isn't a value either.", "Optical spectrum by independent particles, in VASP with r²SCAN, on the structure that r²SCAN relaxed in our DFT code, without local fields or spin–orbit coupling. It takes from our DFT code what the highest bands add to ε₁. The free electrons' damping isn't calculated, but taken as 0.1 eV. VASP smears the transitions by 0.25 eV, against 0.1 in our DFT code, so more of the lowest ones' absorption can show at 0.5 eV.", "The free electrons' plasma energy is 2.60 eV (2.5 across c and 2.9 along c). The plasmon is given for light polarised along c, where the crystal conducts best. That polarisation's ε₁ first rises through zero at 0.73 eV, but with an ε₂ of 51 that is too damped to count as a plasmon. The lowest zero that is sharp, or has little loss, is the plasmon at 16.77 eV.", "The transitions between bands give a mean ε₂ of 65 at 0.5 eV, 41 at 1 eV, 25 at 2 eV, 21 at 3 eV and 10 at 5 eV. For light polarised along c, their ε₂ is already over 1 at 0.3 eV, the lowest energy that is looked at, so no onset is given. A clear window, in which it stays under 1 just above the plasmon, is looked for only where the plasmon lies under 5 eV.", "At 633 nm (1.96 eV) the mean ε is 4.2 + 25i, which carries no surface plasmon at this wavelength, so that the quality −ε₁/ε₂ counts as 0, and a flat surface reflects 55%, as a mean over polarisations.", "It reflects 55% at 450 nm, 55% at 550 nm and 56% at 650 nm. In daylight that is a lightness L* of 79, with a* = 0 (red is positive and green negative) and b* = 0 (yellow is positive and blue negative), for a chroma of 0.", "An opaque piece absorbs 42% of sunlight (AM1.5G), and a free film 10 nm thick, with its ε averaged over directions, would pass 17% of daylight.", "A sphere of it in water, far smaller than the wavelength, has a cross-section for absorption, in μm² for each μm³, of 11 from 400 to 700 nm and 3.8 from 700 to 1350 nm, as means over photon energy. It has no strong, clear peak between 0.5 and 5 eV, but rises to 52 by 5 eV. The sphere's plasmon needs ε₁ near −3.5 and a small ε₂.", "From 800 to 2500 nm the transitions between bands give a mean ε₂ of 43. Within that range their ε₂ is 65 at 0.5 eV, 46 at 0.75 eV, 41 at 1 eV, 38 at 1.25 eV and 32 at 1.5 eV.", "From 0.3 eV, the lowest energy that is looked at, to 0.73 eV, ε₁ is negative for one polarisation and positive for another, and that is the widest of several such stretches. But to count as hyperbolic it has to be larger in size than ε₂ in both, and no such range is 0.05 eV wide. Within that stretch it comes nearest at 0.58 eV, where ε is 16 + 55i across c and −7.1 + 71i along c.", "These values are from the mean of the spectra on several k-meshes, whose plasma energies are 2.6, 2.6 and 2.6 eV."]}], "notes_on_the_results": {"notes": ["The free electrons' plasma energy is 2.23 eV (2.1 across c and 2.4 along c). The plasmon is given for light polarised along c, where the crystal conducts best. That polarisation's ε₁ first rises through zero at 0.62 eV, but with an ε₂ of 51 that is too damped to count as a plasmon. The lowest zero that is sharp, or has little loss, is the plasmon at 17.04 eV.", "For light polarised along c, the ε₂ of the transitions between bands is already over 1 at 0.3 eV, the lowest energy that is looked at, so no onset is given. A clear window, in which it stays under 1 just above the plasmon, is looked for only where the plasmon lies under 5 eV.", "The absorption of a small sphere of it in water has no strong, clear peak between 0.5 and 5 eV, but rises to 53 μm² per μm³ by 5 eV. The sphere's plasmon needs ε₁ near −3.5 and a small ε₂.", "From 1.32 eV to 1.63 eV, ε₁ is negative for one polarisation and positive for another, and that is the widest of several such stretches. But to count as hyperbolic it has to be larger in size than ε₂ in both, and no such range is 0.05 eV wide. Within that stretch it comes nearest at 1.48 eV, where ε is 5.0 + 30i across c and −2.2 + 33i along c."]}, "run_times": {"this_property": ["Our DFT code, r²SCAN single point with independent-particle optics (12 atoms, 375 k-points, 140 bands, k·p interpolation between the k-points): 1.9 min on 4 vCPUs (AMD EPYC)."]}}